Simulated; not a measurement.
{"title": "GeH₄(g) + NH₂* → NH(GeH₃)* + H₂(g), at a surface Al atom on AlN(10-10)", "sort": "exchange with a surface group", "process": "epitaxy on AlN from the vapour, or its doping, pretreatment or contamination", "equation": "GeH₄(g) + NH₂* → NH(GeH₃)* + H₂(g)", "surface": "AlN(10-10): the unreconstructed m-plane. It is clean but for the reacting site. The site is two bonded surface atoms (Al and N), of which the first bears NH₂ and the second H. The step takes place at the first of those two atoms. In the equation, * marks a group on the surface.", "molecules": ["germane"], "series": [{"series": "exchange with a surface group, as the reaction changes (crystal: AlN; face: (10-10); cover of the other sites: none; other atom's group: H; at a surface Al atom)", "what_changes": "the reaction", "here": "GeH₄(g) + NH₂* → NH(GeH₃)* + H₂(g)"}, {"series": "exchange with a surface group, as the crystal changes (reaction: GeH₄(g) + NH₂* → NH(GeH₃)* + H₂(g); face: (10-10); cover of the other sites: none; other atom's group: H)", "what_changes": "the crystal", "here": "AlN, at a surface Al atom"}], "method": {"slab": "The slab has 6 atomic layers, and was built at the bulk's r²SCAN+rVV10 lattice constants. Its lowest two layers are held, as is the underside's ending of H. The top's reconstruction and cover were chosen, and weren't tested against others. For this record DFT relaxed all but the 48 held atoms of the slab's 116 (Al₄₈N₄₉H₁₉), in a periodic cell of 12.42 by 9.95 Å at 90° (1.23 nm²) that is 27.5 Å high.", "dft": "Plane-wave PAW DFT in our DFT code, with a cutoff of 510 eV (around which the plane waves fade out), a 2×2 mesh of k-points shifted from Γ by 0.5 and 0.5 of a step, Gaussian smearing of 0.02 eV and a dipole correction. Each gas is one molecule in a box, at the same cutoff. Structures were converged on r²SCAN+rVV10's own forces, to 0.03 eV/Å unless a doubt says otherwise, by our optimiser, in which a learned potential only chooses the next point. Each energy is then a single point with a search for lower electronic states, magnetic ones included. The values in HSE06-D3(BJ), rev-vdW-DF2, RPBE and ωB97M-V are such single points on r²SCAN+rVV10's structures, and not those methods' own minima or saddles. RPBE has no dispersion term, so can put a state that dispersion binds, as it does a large adsorbed molecule, far too high.", "search": "Paths were searched with the potential PET-MAD (PET-MAD-S 1.6, learned from r²SCAN without spin), with D3(BJ) added. From 4 choices of reacting atoms it relaxed 302 poses with the bonds half made, tried to climb from 50 of them to saddles, and drove the bonds from 30 other starts, and found 5 paths, repeats included. The choices were of these sorts: the two bonds swap partners; the molecule's Ge atom gives one of its own H atoms to the leaving group, and takes the surface's. 3 of the lowest paths were then tried in DFT. The record gives one that runs downhill from the gas if there is one, and otherwise the lowest, preferring those without side reactions. Each saddle has a negative curvature in DFT, and was followed down on both sides. A lower path, or another reaction altogether, may exist. Any barrier between the gas and the path's start wasn't searched for in DFT.", "zero_point_terms": "They are harmonic, from the vibrations of 9 atoms at and around the reacting bonds, with all the others held. Each is for r²SCAN+rVV10's own states, and needn't suit a method whose value is between others.", "warnings": "The optimiser's points go through the program's interface for dynamics, which can warn of a trajectory's energy whenever the search jumps to an unrelated structure. A real change of electronic state at a given structure shows against its single point, and is then listed as a doubt."}, "known_errors": ["This sort of step hasn't been checked against measurements. Where 17 of our saddles' energies from the gas were set against experiments, mostly for small molecules on silicon and metals, r²SCAN+rVV10 was off by 0.38 eV on average (70% of their mean size), and too low in 16. On the same structures the error was 0.30 eV (55%) in rev-vdW-DF2, 0.28 eV (51%) in RPBE.", "In 94 random steps of this kind, a second search with two to four times the tries found a path more than 0.1 eV lower, or one with no barrier, in 6, where barriers averaged 1.0 eV. Six slower ones hadn't ended, and neither search can find a mechanism that wasn't among its routes.", "On our structures, mostly of non-metals, VASP's single points repeated 133 of r²SCAN+rVV10's barriers to 0.008 eV on average (1% of their mean size), and 159 reaction energies to 0.012 eV (1%). A finer k-mesh moved such values by under 0.01 eV on average (under 1%), and by 0.17 eV at most.", "Energies are electronic ones, extrapolated to no smearing, with no zero-point, thermal or entropy terms and no spin–orbit coupling. They hold for this slab and coverage, and the slab's size wasn't varied for this case."], "doubts": ["Some of these results are doubtful; see the notes after them."], "reacting_bonds": {"site_and_mechanism": "the molecule's Ge atom gives one of its own H atoms to the leaving group, and takes the surface's", "bonds_to_form": ["Ge117–N114", "Ge117–H115", "H119–H118"], "bonds_to_break": ["Ge117–H118", "Ge117–H119", "N114–H115"]}, "outcome": "Three saddles were found on the path.", "values": [{"quantity": "barrier", "definition": "The energy of saddle 3 less that of intermediate 3. It's the path's largest rise from a minimum to a later saddle.", "eV": null}, {"quantity": "saddle's energy from the gas", "definition": "The energy of saddle 3 less that of the reactants apart. It's negative where the saddle lies below the gas's level.", "eV": null}, {"quantity": "reverse barrier", "definition": "The energy of saddle 3 less that of the path's end. It's the largest such rise on the way back from the path's end.", "eV": null}, {"quantity": "adsorption energy", "definition": "The energy of the adsorbed complex less that of the reactants apart. It's negative where the gas binds, before it reacts. Only places near the reacting sites were searched.", "eV": {"r²SCAN+rVV10": -0.54, "HSE06-D3(BJ)": -0.68, "rev-vdW-DF2": -0.48, "RPBE": -0.03, "ωB97M-V": -0.56}, "agreement": "The slab's 4 methods with dispersion agree on the sign, and span 0.20 eV, or 37% of r²SCAN+rVV10's value.", "zero_point_term_to_add_eV": {"r²SCAN+rVV10": 0.04}}, {"quantity": "reaction energy", "definition": "The energy of the products apart less that of the reactants apart. It's negative where the step releases energy. The surface after was relaxed from this path's end, and may not be in its lowest form.", "eV": {"r²SCAN+rVV10": 0.27, "HSE06-D3(BJ)": 0.2, "rev-vdW-DF2": 0.29, "RPBE": 0.52, "ωB97M-V": 0.27}, "agreement": "The slab's 4 methods with dispersion agree on the sign, and span 0.09 eV, or 33% of r²SCAN+rVV10's value. RPBE, without dispersion, has the same sign as r²SCAN+rVV10.", "zero_point_term_to_add_eV": {"r²SCAN+rVV10": -0.2}}, {"quantity": "reaction energy to the lowest product found", "definition": "The same equation's energy, to the lowest product of a separate search over sites and conformers, which a learned potential proposed and DFT relaxed. No path to that product was calculated. This case's series take this value. In it N114 is bonded to H115, Ge117 and Al2; Ge117 is bonded to H119, H121, H120 and N114. It's also held by Al1–H120.", "eV": {"r²SCAN+rVV10": -0.06, "HSE06-D3(BJ)": -0.15, "rev-vdW-DF2": 0.0, "RPBE": 0.37, "ωB97M-V": -0.01}, "agreement": "The slab's 4 methods with dispersion span 0.15 eV. RPBE, without dispersion, has the opposite sign to r²SCAN+rVV10."}, {"quantity": "reaction energy before anything leaves", "definition": "The energy of the path's end less that of the reactants apart.", "eV": {"r²SCAN+rVV10": -0.02, "HSE06-D3(BJ)": -0.14, "rev-vdW-DF2": 0.06, "RPBE": 0.48, "ωB97M-V": -0.03}, "agreement": "The slab's 4 methods with dispersion disagree on the sign, and span 0.20 eV.", "zero_point_term_to_add_eV": {"r²SCAN+rVV10": -0.07}}, {"quantity": "desorption energy of what leaves", "definition": "The energy of the products apart less that of the path's end. It includes the surface's relaxation afterwards, and no barrier to it was searched for.", "eV": {"r²SCAN+rVV10": 0.3, "HSE06-D3(BJ)": 0.34, "rev-vdW-DF2": 0.23, "RPBE": 0.04, "ωB97M-V": 0.29}, "agreement": "The slab's 4 methods with dispersion agree on the sign, and span 0.11 eV, or 37% of r²SCAN+rVV10's value. RPBE, without dispersion, has the same sign as r²SCAN+rVV10.", "zero_point_term_to_add_eV": {"r²SCAN+rVV10": -0.14}}], "notes": ["Where two minima follow each other on the path, the saddle between them wasn't located. They can differ in conformation or in bonding.", "No rate is given, since the barrier or the vibrations that were calculated don't support one."], "states": {"about": "All of these are r²SCAN+rVV10's, unless a key names another method. An atom's number is its place in the cell, and a bonded neighbour is any atom within about 1.3 times the sum of the covalent radii, which at a saddle can be a mere contact. Energies count from the surface before the step, with any arriving gas far away. An imaginary wavenumber is from DFT's curvature along a direction that the optimiser's model gave, so its size is a lower limit. Stiff vibrations are the harmonic ones above 1300 cm⁻¹, of the atoms around the reacting bonds alone. A slab's gap and edges are those of the whole thin slab at its k-points, surface states and underside included, so they aren't the material's own. Those points omit Γ, so they can overstate even the slab's gap, and serve only to compare states. Where a molecule has no bound empty level, its LUMO is a state of its box. The dipole is the whole cell's, and is positive where its positive end is on top.", "in_order": [{"state": "the surface before the step", "is": "a minimum", "lengths_Å": {"N114–H115": 1.02}, "stiff_vibrations_per_cm": [1574, 3438, 3531], "bonded_neighbours_Å": {"N114": "H116 1.02, H115 1.02, Al2 1.99, Al1 2.07", "H115": "N114 1.02"}, "bader_charges_e": {"N114": -1.58, "H115": 0.39}, "gap_eV": {"r²SCAN+rVV10": 3.1, "HSE06-D3(BJ)": 3.82}, "band_edges_from_the_vacuum_eV": {"r²SCAN+rVV10": {"highest_filled": -5.1, "lowest_empty": -2.01}, "HSE06-D3(BJ)": {"highest_filled": -5.59, "lowest_empty": -1.77}}, "dipole_e_Å": 1.31}, {"state": "the arriving gas", "is": "a molecule of GeH₄", "lengths_Å": {"H119–H118": 2.48, "Ge117–H118": 1.52, "Ge117–H119": 1.52}, "stiff_vibrations_per_cm": [2165, 2175, 2176, 2176], "bonded_neighbours_Å": {"Ge117": "H118 1.52, H121 1.52, H120 1.52, H119 1.52", "H118": "Ge117 1.52", "H119": "Ge117 1.52"}, "bader_charges_e": {"Ge117": 1.32, "H118": -0.33, "H119": -0.33}, "homo_lumo_gap_eV": {"r²SCAN+rVV10": 8.5, "HSE06-D3(BJ)": 8.66}}, {"state": "the adsorbed complex", "is": "a minimum off the path, the lowest that was found with the gas whole, which may lie at another site", "energy_eV": -0.54, "lengths_Å": {"H119–H118": 2.51, "Ge117–H118": 1.51, "Ge117–H119": 1.56, "H119–Al3": 1.92, "Ge117–Al3": 3.3}, "stiff_vibrations_per_cm": [1573, 2012, 2117, 2179, 2220, 3434, 3530], "bonded_neighbours_Å": {"Al3": "N7 1.78, N23 1.86, N24 1.86, H119 1.92", "Ge117": "H121 1.51, H118 1.51, H120 1.53, H119 1.56", "H118": "Ge117 1.51", "H119": "Ge117 1.56, Al3 1.92"}, "bader_charges_e": {"Al3": 2.46, "Ge117": 1.36, "H118": -0.28, "H119": -0.51, "sum over the atoms from the gas": -0.05}, "gap_eV": {"r²SCAN+rVV10": 3.04, "HSE06-D3(BJ)": 3.76}, "dipole_e_Å": 1.48, "other_bonds_since_the_reactants": "Al3–H119 formed"}, {"state": "the path's start", "is": "a minimum", "energy_eV": -0.34, "lengths_Å": {"Ge117–N114": 3.28, "Ge117–H115": 3.56, "H119–H118": 2.41, "Ge117–H118": 1.52, "Ge117–H119": 1.56, "N114–H115": 1.01}, "other_bonds_since_the_reactants": "Al3–Ge117 and Al3–H119 formed, and Al1–N114 parted"}, {"state": "saddle 1", "is": "a saddle", "energy_eV": 0.04, "lengths_Å": {"Ge117–N114": 2.12, "Ge117–H115": 2.64, "H119–H118": 2.53, "Ge117–H118": 1.52, "Ge117–H119": 1.8, "N114–H115": 1.03}, "angles_deg": {"H118–Ge117–N114": 96, "H119–Ge117–N114": 79, "H115–N114–Ge117": 109, "H118–Ge117–H115": 79, "H119–Ge117–H115": 69, "N114–H115–Ge117": 49, "Ge117–H118–H119": 45, "Ge117–H119–H118": 37}, "imaginary_wavenumber_per_cm": 227, "stiff_vibrations_per_cm": [1547, 1577, 1936, 2049, 2144, 3360, 3496], "bonded_neighbours_Å": {"N114": "H116 1.02, H115 1.03, Al2 1.90, Ge117 2.12", "H115": "N114 1.03", "Ge117": "H118 1.52, H121 1.54, H120 1.56, H119 1.80, N114 2.12", "H118": "Ge117 1.52", "H119": "Al3 1.72, Ge117 1.80"}, "bader_charges_e": {"N114": -1.46, "H115": 0.41, "Ge117": 1.54, "H118": -0.33, "H119": -0.65}, "gap_eV": {"r²SCAN+rVV10": 3.12, "HSE06-D3(BJ)": 3.86}, "dipole_e_Å": 1.09, "other_bonds_since_the_reactants": "Al3–H119 formed, and Al1–N114 parted"}, {"state": "intermediate 1", "is": "a minimum", "energy_eV": -0.39, "lengths_Å": {"Ge117–N114": 1.92, "Ge117–H115": 2.52, "H119–H118": 2.57, "Ge117–H118": 1.51, "Ge117–H119": 2.64, "N114–H115": 1.03}, "other_bonds_since_the_reactants": "Al3–H119 formed, and Al1–N114 parted"}, {"state": "intermediate 2", "is": "a minimum", "energy_eV": -0.61, "lengths_Å": {"Ge117–N114": 1.88, "Ge117–H115": 2.47, "H119–H118": 4.85, "Ge117–H118": 1.52, "Ge117–H119": 4.62, "N114–H115": 1.03}, "stiff_vibrations_per_cm": [1579, 1704, 2046, 2177, 2196, 2628, 3371], "bonded_neighbours_Å": {"N114": "H115 1.03, H116 1.07, Ge117 1.88, Al2 1.95", "H115": "N114 1.03", "Ge117": "H120 1.52, H118 1.52, H121 1.54, N114 1.88", "H118": "Ge117 1.52", "H119": "Al3 1.63"}, "bader_charges_e": {"N114": -1.54, "H115": 0.43, "Ge117": 1.57, "H118": -0.31, "H119": -0.78}, "gap_eV": {"r²SCAN+rVV10": 2.72, "HSE06-D3(BJ)": 3.42}, "dipole_e_Å": 1.47, "other_bonds_since_the_reactants": "Al3–H119 formed, and Al1–N114 parted"}, {"state": "saddle 2", "is": "a saddle", "energy_eV": 0.23, "lengths_Å": {"Ge117–N114": 2.04, "Ge117–H115": 2.58, "H119–H118": 0.8, "Ge117–H118": 2.36, "Ge117–H119": 3.16, "N114–H115": 1.02}, "angles_deg": {"H118–Ge117–N114": 105, "H119–Ge117–N114": 104, "H115–N114–Ge117": 110, "H118–Ge117–H115": 93, "H119–Ge117–H115": 92, "N114–H115–Ge117": 48, "Ge117–H118–H119": 175, "Ge117–H119–H118": 4}, "imaginary_wavenumber_per_cm": 112, "stiff_vibrations_per_cm": [1572, 1859, 1939, 3362, 3409, 3522], "bonded_neighbours_Å": {"N114": "H116 1.02, H115 1.02, Al2 1.90, Ge117 2.04", "H115": "N114 1.02", "Ge117": "H120 1.57, H121 1.58, N114 2.04", "H118": "H119 0.80, Al3 2.00", "H119": "H118 0.80, Al3 1.95"}, "bader_charges_e": {"N114": -1.48, "H115": 0.42, "Ge117": 0.77, "H118": 0.04, "H119": -0.2}, "gap_eV": {"r²SCAN+rVV10": 2.61, "HSE06-D3(BJ)": 3.16}, "dipole_e_Å": 0.78, "other_bonds_since_the_reactants": "Al3–H118 and Al3–H119 formed, and Al1–N114 parted"}, {"state": "intermediate 3", "is": "a minimum", "energy_eV": -1.1, "lengths_Å": {"Ge117–N114": 2.03, "Ge117–H115": 2.52, "H119–H118": 0.77, "Ge117–H118": 4.02, "Ge117–H119": 4.14, "N114–H115": 1.03}, "stiff_vibrations_per_cm": [1555, 2019, 2050, 3259, 3532, 3925], "bonded_neighbours_Å": {"N114": "H116 1.01, H115 1.03, Al2 1.92, Ge117 2.03", "H115": "N114 1.03", "Ge117": "H120 1.54, H121 1.55, N114 2.03, Al3 2.53", "H118": "H119 0.77", "H119": "H118 0.77"}, "bader_charges_e": {"N114": -1.49, "H115": 0.44, "Ge117": 0.59, "H118": -0.13, "H119": 0.08}, "gap_eV": {"r²SCAN+rVV10": 2.88, "HSE06-D3(BJ)": 3.57}, "dipole_e_Å": 1.2, "other_bonds_since_the_reactants": "Al3–Ge117 formed, and Al1–N114 parted"}, {"state": "intermediate 4", "is": "a minimum", "energy_eV": -0.71, "lengths_Å": {"Ge117–N114": 2.07, "Ge117–H115": 2.49, "H119–H118": 0.78, "Ge117–H118": 5.16, "Ge117–H119": 5.3, "N114–H115": 1.02}, "other_bonds_since_the_reactants": "Al1–H120 formed, and Al1–N114 parted"}, {"state": "saddle 3", "is": "a saddle", "energy_eV": 2.28, "lengths_Å": {"Ge117–N114": 2.01, "Ge117–H115": 1.59, "H119–H118": 0.77, "Ge117–H118": 3.89, "Ge117–H119": 4.31, "N114–H115": 1.52}, "angles_deg": {"H118–Ge117–N114": 56, "H119–Ge117–N114": 49, "H115–N114–Ge117": 51, "H118–Ge117–H115": 13, "H119–Ge117–H115": 4, "N114–H115–Ge117": 81, "Ge117–H118–H119": 119, "Ge117–H119–H118": 52}, "imaginary_wavenumber_per_cm": 1392, "stiff_vibrations_per_cm": [1912, 1995, 2043, 3503, 3924], "bonded_neighbours_Å": {"N114": "H116 1.02, Al2 1.83, Ge117 2.01", "H115": "Ge117 1.59", "Ge117": "H120 1.54, H121 1.55, H115 1.59, N114 2.01", "H118": "H119 0.77", "H119": "H118 0.77"}, "bader_charges_e": {"N114": -1.57, "H115": 0.04, "Ge117": 1.02, "H118": -0.12, "H119": 0.07}, "gap_eV": {"r²SCAN+rVV10": 2.34, "HSE06-D3(BJ)": 2.96}, "dipole_e_Å": 0.85, "other_bonds_since_the_reactants": "Al1–N114 parted"}, {"state": "the path's end", "is": "a minimum", "energy_eV": -0.02, "lengths_Å": {"Ge117–N114": 1.82, "Ge117–H115": 1.54, "H119–H118": 0.77, "Ge117–H118": 3.42, "Ge117–H119": 3.87, "N114–H115": 2.8}, "stiff_vibrations_per_cm": [2069, 2095, 2113, 3509, 3936], "bonded_neighbours_Å": {"N114": "H116 1.02, Al2 1.81, Ge117 1.82", "H115": "Ge117 1.54", "Ge117": "H120 1.53, H121 1.53, H115 1.54, N114 1.82", "H118": "H119 0.77", "H119": "H118 0.77"}, "bader_charges_e": {"N114": -1.72, "H115": -0.36, "Ge117": 1.59, "H118": -0.11, "H119": 0.07}, "gap_eV": {"r²SCAN+rVV10": 3.33, "HSE06-D3(BJ)": 4.13}, "dipole_e_Å": 0.98, "other_bonds_since_the_reactants": "Al1–N114 parted"}, {"state": "the surface after the step", "is": "a minimum", "lengths_Å": {"Ge117–N114": 1.82, "Ge117–H115": 1.53, "N114–H115": 2.8}, "stiff_vibrations_per_cm": [2085, 2090, 2116, 3513], "bonded_neighbours_Å": {"N114": "H116 1.02, Al2 1.81, Ge117 1.82", "H115": "Ge117 1.53", "Ge117": "H120 1.53, H115 1.53, H121 1.54, N114 1.82"}, "bader_charges_e": {"N114": -1.72, "H115": -0.36, "Ge117": 1.59}, "gap_eV": {"r²SCAN+rVV10": 3.27, "HSE06-D3(BJ)": 4.08}, "band_edges_from_the_vacuum_eV": {"r²SCAN+rVV10": {"highest_filled": -5.77, "lowest_empty": -2.51}, "HSE06-D3(BJ)": {"highest_filled": -6.34, "lowest_empty": -2.26}}, "dipole_e_Å": 0.89, "other_bonds_since_the_reactants": "Al1–N114 parted"}, {"state": "the leaving gas", "is": "a molecule of H₂", "lengths_Å": {"H119–H118": 0.74}, "stiff_vibrations_per_cm": [4430], "bonded_neighbours_Å": {"H118": "H119 0.74", "H119": "H118 0.74"}, "bader_charges_e": {"H118": 0.0, "H119": 0.0}, "homo_lumo_gap_eV": {"r²SCAN+rVV10": 10.91, "HSE06-D3(BJ)": 11.49}}]}, "structures": {"about": "Positions in Å of the reacting groups and the atoms that hold them, with the vacuum along +z. The slab is periodic in its plane, so two bonded atoms may be printed a cell apart. The minima and saddles are r²SCAN+rVV10's.", "the path's start": "Al2 4.66 2.42 13.84; Al3 7.74 2.56 13.62; N114 4.73 2.01 15.60; H115 4.61 1.03 15.86; H116 4.33 2.59 16.33; Ge117 7.80 2.38 16.70; H118 7.27 1.30 17.63; H119 7.70 1.72 15.30; H120 7.03 3.68 16.77; H121 9.29 2.61 16.90", "saddle 1": "Al2 4.69 2.43 13.75; Al3 7.73 2.54 13.73; N114 4.97 1.92 15.57; H115 5.09 0.91 15.53; H116 4.19 2.09 16.19; Ge117 6.57 2.77 16.68; H118 6.67 1.66 17.71; H119 7.46 1.97 15.33; H120 5.48 3.81 17.11; H121 7.82 3.67 16.74", "saddle 2": "Al2 4.63 2.43 13.77; Al3 7.77 2.57 13.71; N114 4.46 1.92 15.59; H115 4.56 0.90 15.62; H116 3.58 2.14 16.04; Ge117 5.97 2.79 16.64; H118 7.96 2.03 15.64; H119 8.60 1.72 15.26; H120 5.47 2.30 18.05; H121 5.23 4.19 16.67", "saddle 3": "Al2 4.65 2.43 13.82; Al3 7.74 2.56 13.59; N114 4.59 2.04 15.61; H115 5.74 2.35 16.55; H116 4.47 1.07 15.86; Ge117 4.60 3.19 17.26; H118 7.83 1.89 15.54; H119 7.81 1.19 15.20; H120 3.37 2.74 18.08; H121 4.22 4.58 16.67", "the path's end": "Al2 4.65 2.43 13.83; Al3 7.74 2.56 13.60; N114 4.59 2.00 15.59; H115 6.30 2.71 17.68; H116 4.55 1.00 15.76; Ge117 4.89 2.95 17.10; H118 7.75 1.90 15.54; H119 7.77 1.20 15.20; H120 3.87 2.65 18.20; H121 4.79 4.44 16.74"}, "notes_on_the_results": {"doubts": ["As relaxed, the surface differs from the surface as it was built and described: it has gained 1 Al–N bond.", "The search met a form of the surface 0.23 eV below the one that it began from, and energies count from the lower. A state that doesn't share that form may be too high by about as much.", "Another proposed path, which might be lower, came to nothing in DFT. It reacted in another way first.", "The barrier counts from intermediate 3, in which a bond has already changed, and which lies 0.55 eV below the whole adsorbed gas."]}, "run_times": ["relaxations with the learned potential PET-MAD and D3(BJ) (116 atoms): 75 s on 8 vCPUs (Intel Xeon).", "search for the step's paths with the learned potential PET-MAD and D3(BJ), 2 runs (121 atoms): 5,468 to 7,185 s each on 16 vCPUs (Intel Xeon).", "r²SCAN+rVV10 relaxation in our DFT code, with the learned potential PET-MAD choosing the steps, 12 runs (116 to 121 atoms): 46 to 166 s each on 16 vCPUs (AMD EPYC, Intel Xeon).", "r²SCAN+rVV10 single point in our DFT code, with a search for lower electronic states, 21 runs (116 to 121 atoms): 59 to 308 s each on 16 vCPUs (AMD EPYC, AMD EPYC 9755, Intel Xeon, Intel Xeon 6975P-C).", "r²SCAN+rVV10 relaxation of a molecule in our DFT code, with the learned potential PET-MAD choosing the steps, 3 runs (2 to 5 atoms): 17 to 27 s each on 8 vCPUs (AMD EPYC, Intel Xeon).", "r²SCAN+rVV10 single point of a molecule in our DFT code, with a search for lower electronic states, 3 runs (2 to 5 atoms): 19 to 54 s each on 8 vCPUs (AMD EPYC, AMD EPYC 9755, Intel Xeon).", "r²SCAN+rVV10 search for saddles and their ends in our DFT code, with the learned potential PET-MAD choosing the steps, 2 runs (121 atoms): 2,513 to 9,402 s each on 16 vCPUs (Intel Xeon).", "search for the lowest product with the learned potential PET-MAD and D3(BJ) (121 atoms): 583 s on 16 vCPUs (AMD EPYC).", "rev-vdW-DF2 single point of a molecule in our DFT code, with a search for lower electronic states, 3 runs (2 to 5 atoms): 11 to 27 s each on 8 vCPUs (AMD EPYC, Intel Xeon).", "RPBE single point of a molecule in our DFT code, with a search for lower electronic states, 3 runs (2 to 5 atoms): 6 to 18 s each on 8 vCPUs (AMD EPYC, Intel Xeon).", "HSE06-D3(BJ) single point of a molecule in our DFT code, with a search for lower electronic states, 3 runs (2 to 5 atoms): 16 to 28 s each on 8 vCPUs (AMD EPYC, Intel Xeon).", "ωB97M-V single point of a molecule in our DFT code, with a search for lower electronic states, 3 runs (2 to 5 atoms): 32 to 69 s each on 8 vCPUs (AMD EPYC, Intel Xeon).", "rev-vdW-DF2 single point in our DFT code, with a search for lower electronic states, 4 runs (116 to 121 atoms): 48 to 365 s each on 16 vCPUs (AMD EPYC, Intel Xeon, Intel Xeon 6975P-C).", "RPBE single point in our DFT code, with a search for lower electronic states, 4 runs (116 to 121 atoms): 51 to 168 s each on 16 vCPUs (AMD EPYC, Intel Xeon).", "HSE06-D3(BJ) single point in our DFT code, with a search for lower electronic states, 4 runs (116 to 121 atoms): 16 to 22 s each on one H100.", "ωB97M-V single point in our DFT code, with a search for lower electronic states, 4 runs (116 to 121 atoms): 44 to 53 s each on one H100.", "r²SCAN+rVV10 force constants by finite differences in our DFT code, 12 runs (116 to 121 atoms): 345 to 1,757 s each on 16 vCPUs (AMD EPYC, Intel Xeon, Intel Xeon 6975P-C).", "r²SCAN+rVV10 force constants by finite differences in our DFT code, 3 runs (2 to 5 atoms): 53 to 62 s each on 8 vCPUs (AMD EPYC, Intel Xeon).", "rev-vdW-DF2 single points on 8 structures in our DFT code, with a search for lower electronic states (121 atoms): 1,271 s on 16 vCPUs (Intel Xeon).", "RPBE single points on 8 structures in our DFT code, with a search for lower electronic states (121 atoms): 1,177 s on 16 vCPUs (Intel Xeon).", "HSE06-D3(BJ) single points on 8 structures in our DFT code, with a search for lower electronic states (121 atoms): 149 s on one H100.", "ωB97M-V single points on 8 structures in our DFT code, with a search for lower electronic states (121 atoms): 403 s on one H100."]}